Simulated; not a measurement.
{"what": "The passage of one Nb atom through graphene with a single C vacancy.", "series": ["Metals through graphene with a single C vacancy (the metal changes)", "Nb through openings in graphene (the opening changes)"], "method": "Plane-wave PAW DFT in our DFT code, with a smooth cutoff about 390 eV, Gaussian smearing of 0.05 eV, a dipole correction and a search for lower electronic states at each minimum and top. Structures, and every value that names no other method, are from r²SCAN+rVV10 on a shifted 2×2 k-mesh, at its own lattice constant. The values of HSE06+rVV10, rev-vdW-DF2, RPBE are single points at those structures, and not their own minima or saddles. HSE06's rVV10 has our DFT code's own fitted damping. RPBE has no dispersion. Each value under energies includes the change that r²SCAN+rVV10 gave on a shifted 4×4 k-mesh. The periodic cell is neutral, with one guest, and the sheet free-standing, with no substrate, metal film or field. Energies are static, with no zero-point or thermal terms, and with collinear spin and no spin–orbit coupling.", "search": "The learned potential PET-MAD-S 1.6 proposed the structures: it dropped the atom on up to ten spots of each face (or of one, where they're alike) and put it at 16 random places in the sheet, all within 2.3 Å of the defect's middle, and relaxed 15 ways through, of which 1 had its minima relaxed in DFT. The minima and tops given here were then relaxed in r²SCAN+rVV10, with every atom free and the cell fixed, the tops by a climbing elastic band. The atom was also dropped into the widest channel in r²SCAN+rVV10 itself. The path is the lowest over all those hops, which may be joined through copies by symmetry. Hops that looked far lower than the highest weren't climbed. No path was tried on which the atom stays behind in place of one of the sheet's, so a lower route may exist.", "lab_check": "The barriers are unchecked, as we found no measured one for a metal's passage through a known opening. Against related measurements, mostly on supported sheets or bulk crystals, r²SCAN+rVV10 missed two of our marks. Taking a top under the free atom's energy plus 0.3 eV as passable, it gave 4 of 5 reported outcomes (3 of them inferred with DFT's help), but not the only one that was blocked, Au at bilayer silica. For K on graphene it gave a binding 46% (0.46 eV) stronger, and a height just over 7% lower, than those on graphite, against marks of 25% and 7%. It met our marks on 6 bond lengths in graphene's holes (1.2% off on average; 4 are EXAFS fits of N-doped carbon powders) and on adatoms' sites and magnetism (5 of 6 right, but not Co's site).", "known_errors": "The search can miss a lower path or minimum. A second one, with other random starts and twice the effort, moved 5 of 58 random cases' barriers by over 0.1 eV: one down by 0.4 eV (53%), and four up by 8 to 14%. Another learned potential led DFT to a barrier over 0.1 eV lower in 2 of 27 (by 4 to 5%), and to such a deeper minimum in 1 of 28 (by 7% of its binding). Cells about twice as large moved 10 barriers by 0.05 eV on average (1.5% of their mean, but 45% of the smallest), and their binding energies by up to 7%, though the cases that depend most on the k-mesh weren't among them. In 4 cases VASP, on the same structures, differed by up to 0.02 eV in the barrier (at most 8%) and up to 0.13 eV in the binding energy (29% of that one).", "definitions": "A minimum counts if the guest has pulled none of the sheet's atoms from its place and lies within 3.1 Å of the defect's axis, or else only where no other was found. A landing is the lowest such one that an atom dropped from that side relaxed into, which can lie within the sheet, or at which the proposed paths stopped at over 0.5 Å from the middle on that side, if the way from there has the same top. A barrier is the path's top over that landing, so it leaves out the energy to get away again afterwards. The binding energy is the free atom's and the empty sheet's, less that of the deepest minimum that counts, which needn't lie on the path. A height is over the sheet's middle plane, as that lies about the atom. The solid metal is bcc Nb.", "empty_sheet": {"cell": "C71", "unstrained_lattice_constant_A": 2.455, "faces_are_alike": true, "widest_straight_channel_radius_to_the_nuclei_A": 1.4, "buckling_A": 0.01, "cell_moment_muB": {"r²SCAN+rVV10": 2.0, "HSE06+rVV10": 2.0, "rev-vdW-DF2": 1.86, "RPBE": 1.96}, "work_function_of_the_upper_face_eV": 4.51, "about": "This is the lowest form that was found from starts near the plain cut. One whose atoms have hopped to other sites could be lower.", "largest_move_as_the_opening_relaxed_A": 0.2}, "free_atom_moment_muB": {"r²SCAN+rVV10": 5.0, "HSE06+rVV10": 5.0, "rev-vdW-DF2": 5.0, "RPBE": 5.0}, "outcome": "In r²SCAN+rVV10 the opening holds the atom 6.7 eV more tightly than the perfect sheet does, so getting away costs more than passing.", "energies": {"barrier_from_above_eV": {"r²SCAN+rVV10": 4.11, "HSE06+rVV10": 4.2, "rev-vdW-DF2": 4.07, "RPBE": 4.05}, "binding_energy_eV": {"r²SCAN+rVV10": 7.97, "HSE06+rVV10": 8.23, "rev-vdW-DF2": 8.48, "RPBE": 7.54}, "top_over_the_free_atom_eV": {"r²SCAN+rVV10": -3.86, "HSE06+rVV10": -4.03, "rev-vdW-DF2": -4.41, "RPBE": -3.48}, "deepest_minimum_over_the_solid_metal_eV": {"r²SCAN+rVV10": -1.2}, "top_over_the_solid_metal_eV": {"r²SCAN+rVV10": 2.9}, "deepest_minimum_over_an_adatom_on_the_perfect_sheet_eV": {"r²SCAN+rVV10": -6.72, "HSE06+rVV10": -7.03, "rev-vdW-DF2": -7.01, "RPBE": -6.81}, "top_over_an_adatom_on_the_perfect_sheet_eV": {"r²SCAN+rVV10": -2.62, "HSE06+rVV10": -2.83, "rev-vdW-DF2": -2.94, "RPBE": -2.75}}, "agreement": {"barrier_from_above": "The 4 functionals span 0.15 eV (4% of r²SCAN+rVV10's value), and agree on the sign.", "binding_energy": "The 4 functionals span 0.94 eV (12% of r²SCAN+rVV10's value), and agree on the sign.", "top_over_the_free_atom": "The 4 functionals span 0.93 eV (24% of r²SCAN+rVV10's value), and agree on the sign."}, "rates": {"about": "log₁₀ of the passages a second of an atom at the upper landing, by Arrhenius's law with an assumed, and not calculated, attempt frequency of 10¹³ per second. It leaves out getting away on the far side, and the atom's leaving by easier ways.", "at_100_C": {"r²SCAN+rVV10": -42.5, "HSE06+rVV10": -43.7, "rev-vdW-DF2": -42.0, "RPBE": -41.7, "spread_in_decades": 2.0}, "at_400_C": {"r²SCAN+rVV10": -17.8, "HSE06+rVV10": -18.4, "rev-vdW-DF2": -17.5, "RPBE": -17.3, "spread_in_decades": 1.1}}, "landing_from_above": {"height_A": 1.48, "nearest_neighbours_A": {"C": [1.98, 1.98, 2.01]}, "guest_hirshfeld_moment_muB": 0.82, "guest_bader_charge_e": 1.47, "largest_move_of_a_sheet_atom_A": 0.65, "cell_moment_muB": {"r²SCAN+rVV10": 1.0, "HSE06+rVV10": 1.0, "rev-vdW-DF2": 1.0, "RPBE": 1.0}, "work_function_of_the_upper_face_eV": 3.49}, "top_of_the_path": {"height_A": -0.35, "nearest_neighbours_A": {"C": [1.9, 1.9, 1.92, 2.53, 2.53]}, "guest_hirshfeld_moment_muB": 0.75, "guest_bader_charge_e": 1.7, "largest_move_of_a_sheet_atom_A": 1.27, "cell_moment_muB": {"r²SCAN+rVV10": 1.0, "HSE06+rVV10": 1.0, "rev-vdW-DF2": 1.0, "RPBE": 1.0}, "work_function_of_the_upper_face_eV": 4.3, "energy_of_bending_the_sheet_alone_eV": 4.05}, "path": {"about": "From above to below, in r²SCAN+rVV10, without the finer mesh. Energies count from the landing from above, and the images' include the smearing's entropy.", "steps": [{"minimum_eV": 0.0, "height_A": 1.48, "nearest_neighbours_A": {"C": [1.98, 1.98, 2.01]}}, {"hop": "climbed", "top_eV": 4.11, "images_height_A": [1.48, 1.39, 1.2, 0.89, -0.35, -1.36, -1.48], "images_eV": [0.0, 0.13, 0.54, 1.32, 4.11, 0.3, 0.0], "images_cell_moment_muB": [1.0, 1.0, 1.0, 1.0, 1.0, 1.0, 1.0]}, {"minimum_eV": 0.0, "height_A": -1.48, "nearest_neighbours_A": {"C": [1.98, 1.98, 2.01]}}], "crosses_this_far_from_the_axis_A": 0.0}, "structures": {"about": "Cartesian positions in Å, from r²SCAN+rVV10, of the guest and of 24 of the sheet's atoms about its way.", "cell": [[14.728, 0.0, 0.0], [-7.364, 12.755, 0.0], [0.0, 0.0, 14.0]], "empty": ["C 1.19 -0.51 0.00", "C -1.14 1.99 0.00", "C 0.15 1.29 0.00", "C -1.18 3.46 0.00", "C 1.15 -1.98 0.00", "C 2.40 -2.75 0.00", "C 2.46 0.05 0.00", "C 3.68 -0.68 0.00", "C 1.28 2.10 0.00", "C 2.53 1.46 0.00", "C 0.02 4.21 0.00", "C 1.25 3.53 0.00", "C 3.66 -2.09 0.00", "C 3.73 2.15 0.00", "C -3.73 -0.74 0.00", "C -3.72 -2.15 0.00", "C -2.50 -2.86 0.00", "C -2.50 -0.04 0.00", "C -1.37 -0.79 0.00", "C -3.65 2.10 0.00", "C -2.43 1.38 0.00", "C 0.00 -4.21 0.00", "C -1.28 -2.15 0.00", "C -0.02 -2.79 0.00"], "landing_from_above": ["Nb 0.08 0.03 1.83", "C 1.35 -0.80 0.56", "C -1.25 2.17 0.26", "C -0.02 1.56 0.57", "C -1.24 3.56 0.02", "C 1.26 -2.17 0.26", "C 2.47 -2.86 0.01", "C 2.49 -0.02 0.30", "C 3.70 -0.71 0.06", "C 1.23 2.16 0.31", "C 2.46 1.42 0.27", "C 0.00 4.26 0.00", "C 1.23 3.56 0.09", "C 3.69 -2.13 -0.02", "C 3.68 2.12 0.08", "C -3.70 -0.71 0.11", "C -3.69 -2.13 0.07", "C -2.46 -2.85 0.12", "C -2.49 0.00 0.33", "C -1.33 -0.76 0.64", "C -3.69 2.13 0.02", "C -2.47 1.43 0.23", "C 0.00 -4.25 0.04", "C -1.25 -2.15 0.34", "C 0.00 -2.85 0.24"], "top_of_the_path": ["Nb 0.00 -0.01 -0.74", "C 1.67 -0.82 -1.14", "C -1.25 2.14 0.12", "C 0.00 1.52 0.41", "C -1.25 3.56 0.11", "C 1.35 -2.16 -0.77", "C 2.50 -2.85 -0.27", "C 2.61 -0.02 -0.43", "C 3.77 -0.72 -0.06", "C 1.25 2.14 0.11", "C 2.49 1.40 -0.11", "C 0.00 4.25 0.15", "C 1.25 3.56 0.10", "C 3.72 -2.14 -0.07", "C 3.70 2.12 0.04", "C -3.77 -0.72 -0.05", "C -3.72 -2.14 -0.07", "C -2.50 -2.85 -0.27", "C -2.61 -0.02 -0.41", "C -1.67 -0.82 -1.13", "C -3.69 2.12 0.05", "C -2.49 1.40 -0.10", "C 0.00 -4.21 -0.37", "C -1.35 -2.16 -0.76", "C 0.00 -2.81 -0.74"]}, "run_times": ["relaxation with r²SCAN+rVV10 in our DFT code (2 atoms): 4 s on 8 vCPUs (AMD EPYC).", "starting structures, relaxed by the learned potential PET-MAD-S 1.6 (71 atoms): 60 s on 4 vCPUs (AMD EPYC).", "r²SCAN+rVV10 relaxations in our DFT code, with searches for lower electronic states, 17 runs (71 to 72 atoms): 144 to 320 s each on 16 vCPUs (AMD EPYC).", "a search for resting places and paths, by the learned potential PET-MAD-S 1.6 (72 atoms): 554 s on 8 vCPUs (AMD EPYC).", "r²SCAN+rVV10 climbing elastic band in our DFT code, with a search for lower electronic states at its top (72 atoms): 729 s on 16 vCPUs (AMD EPYC).", "single points in our DFT code, with searches for lower electronic states, by r²SCAN+rVV10, rev-vdW-DF2, RPBE, 4 runs (1 to 72 atoms): 84 to 300 s each on 16 vCPUs (AMD EPYC, Intel Xeon).", "HSE06+rVV10 single point in our DFT code, started from r²SCAN+rVV10's, with searches for lower electronic states, 4 runs (1 to 72 atoms): 17 to 35 s each on one H200.", "single points in our DFT code, with searches for lower electronic states, by r²SCAN+rVV10 (71 atoms): 256 s on 16 vCPUs (AMD EPYC).", "r²SCAN+rVV10 relaxation of the solid metal in our DFT code (1 atoms): 16 s on 8 vCPUs (AMD EPYC)."]}